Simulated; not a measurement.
{"material": "amorphous Al₆₂Y₃₈ oxide", "nominal_atomic_percent": {"Al": 24.8, "O": 60.0, "Y": 15.2}, "how_its_cells_were_made": "The learned potential PET-MAD-S 1.6 cooled 6 melts of about 100 atoms (starting temperature 3200 to 4100 K) at 70 to 91 K/ps, with its pressure corrected to DFT's, to 45% of their starting temperature, and then to 300 K in a few ps. VASP, in r²SCAN+rVV10 without spin, then relaxed each glass's atoms and volume at 0 K. Springs kept the hot anions from pairing. So fast a quench leaves more disorder than a real glass has, and the composition may really crystallise or unmix.", "cell": "Number 4 of 6. One cell's values scatter about the glass's.", "atoms_in_the_cell": {"Al": 24, "O": 60, "Y": 16}, "structure": {"method": "A learned potential's quench, last relaxed in r²SCAN+rVV10 by our DFT code.", "cubic_cell_side_angstrom": 10.771, "positions_angstrom": {"Al": [[3.54, 7.82, 6.31], [9.84, 9.3, 10.46], [5.74, 5.66, 5.96], [1.09, 9.07, 5.24], [8.11, 8.59, 1.61], [6.51, 8.52, 5.5], [5.62, 2.75, 4.7], [5.9, 4.6, 8.98], [3.27, 3.39, 3.51], [9.02, 1.68, 4.22], [5.46, 8.61, 2.45], [3.12, 5.44, 9.48], [6.44, 0.24, 4.62], [3.87, 10.55, 0.57], [8.28, 4.7, 0.72], [10.49, 6.65, 1.16], [9.49, 9.61, 3.9], [9.21, 7.19, 5.97], [8.92, 0.68, 1.5], [6.52, 10.33, 10.4], [4.06, 8.02, 9.33], [2.04, 8.32, 0.54], [0.72, 3.15, 4.67], [0.38, 2.07, 7.66]], "O": [[7.04, 10.23, 6.04], [2.37, 7.89, 5.0], [1.72, 4.58, 4.38], [10.56, 6.07, 10.3], [6.51, 4.22, 5.18], [8.77, 8.07, 4.31], [2.83, 8.11, 7.89], [9.28, 5.62, 1.89], [9.79, 3.0, 5.04], [6.94, 4.33, 1.92], [5.29, 3.73, 10.57], [1.3, 7.1, 1.73], [3.02, 1.33, 0.87], [3.32, 9.55, 9.98], [1.82, 10.3, 6.22], [5.93, 9.48, 3.91], [9.09, 5.64, 5.17], [4.84, 6.24, 9.56], [9.25, 3.39, 0.1], [3.8, 4.75, 2.54], [1.67, 5.37, 8.32], [6.53, 5.65, 7.54], [5.71, 8.85, 9.19], [2.5, 4.22, 10.59], [4.73, 2.31, 3.17], [7.05, 3.27, 8.4], [2.56, 9.66, 1.6], [8.43, 10.08, 2.54], [5.43, 9.88, 1.21], [9.4, 8.64, 8.88], [7.51, 1.11, 0.57], [9.74, 8.21, 1.16], [10.61, 8.33, 6.3], [7.86, 9.23, 0.01], [9.86, 1.57, 2.68], [7.29, 5.57, 10.27], [4.1, 4.19, 8.29], [9.31, 0.16, 5.06], [3.93, 3.32, 5.23], [0.81, 8.91, 10.1], [6.26, 6.88, 4.82], [7.77, 8.01, 6.73], [9.4, 6.22, 7.62], [1.37, 2.61, 6.29], [5.27, 1.16, 5.57], [4.24, 7.41, 2.2], [10.46, 0.51, 7.96], [7.43, 0.12, 8.74], [1.88, 2.11, 3.67], [9.93, 3.23, 8.1], [2.77, 7.06, 10.29], [0.47, 9.68, 3.69], [5.15, 0.77, 10.18], [4.94, 8.83, 6.37], [3.54, 0.9, 7.8], [6.84, 7.49, 2.05], [4.03, 6.13, 6.05], [10.19, 0.16, 0.41], [7.22, 1.72, 4.01], [1.45, 2.1, 9.05]], "Y": [[5.49, 10.62, 7.69], [0.42, 7.21, 8.52], [2.69, 4.52, 6.6], [3.56, 2.41, 9.68], [1.84, 10.35, 8.47], [5.84, 2.35, 1.33], [8.93, 9.99, 7.15], [8.47, 4.37, 6.84], [3.07, 1.18, 5.67], [2.62, 6.46, 3.29], [7.77, 5.84, 3.56], [1.22, 0.54, 2.05], [8.44, 2.0, 9.36], [7.54, 7.32, 8.86], [5.25, 5.69, 1.06], [0.44, 4.04, 9.91]]}}, "density": {"method": "The volume that VASP's r²SCAN+rVV10 gave after the learned potential's quench.", "known_error": "It was 4% from the measured density (root mean square) in 45 oxide glasses and dense films.", "g_per_cm3": 4.03}, "thermal_conductivity": {"method": "Calculated by the harmonic theory of Allen and Feldman, in r²SCAN+rVV10 without spin, by our plane-wave PAW DFT code. That relaxed the cell's atoms again at its volume, to 0.003 eV/Å, and found its force constants by perturbation theory, at 500 eV and Γ. They were interpolated to 4×4×4 wavevectors, with the long-ranged forces of the Born charges. A mode's diffusivity sums its couplings to the others by the heat flux, and we gave that sum's delta function a Gaussian's standard deviation of 1.3 meV, which is four spacings of the lower half of the modes. The modes have Bose–Einstein statistics, and the structure is frozen at every temperature. Anharmonicity, the long free paths of sound waves, any electrons' heat and a film's interfaces are left out.", "known_error": "It usually reads low, and it failed its check on films. For about 55 bulk oxide glasses at room temperature, it gave a median 0.8 of the measured value, and 0.65 to 1.1 for eight in ten. About a quarter of those were measured as diffusivities, which we multiplied by our own heat capacities. For 19 oxide and nitride films the median was 0.8 too, but that range was 0.5 to 1.6, and it predicted the changes between one laboratory's films no better than assuming none. In–Zn and In–Ga–Zn oxides read 0.45 to 0.75, and no oxide of Hf or Zr could be checked. Other temperatures are nearly unchecked, and the cold values can be much lower still, as Si₃N₄'s was at 100 K.", "at_300_k_w_per_m_k": 0.959, "along_x_y_and_z_at_300_k_w_per_m_k": [1.05, 0.962, 0.864], "by_temperature_w_per_m_k": {"100 K": 0.44, "150 K": 0.636, "200 K": 0.78, "250 K": 0.884, "300 K": 0.959, "400 K": 1.06, "500 K": 1.11, "600 K": 1.14}}, "dielectric_response": {"method": "Perturbation theory in r²SCAN+rVV10 by our DFT code, on a shifted 2×2×2 mesh, with the ions' part from the harmonic modes at Γ. One soft mode can dominate that part in a cell.", "known_error": "These weren't themselves checked against measurements. In 356 oxide cells both constants were a median 2% above those of a method in VASP, whose static constant erred by about 25% against measured oxides. That one was 1.6 to 1.8 times too high for five of nine films with much La or Zr, and only 0.4 to 0.6 of the four highest measured constants, those of Nb₂O₅, SrTa₂O₆, LaLuO₃ and a bismuth borate.", "electronic_dielectric_constant": 3.23, "static_dielectric_constant": 14.7, "mean_born_charges_e": {"Al": 2.72, "O": -2.05, "Y": 3.61}}, "run_times": ["r²SCAN+rVV10 relaxation, perturbation theory with a field and Allen–Feldman sums in our DFT code (100 atoms): 445 s on 16 vCPUs (AMD EPYC)."]}